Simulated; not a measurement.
{"formula": "Mg2Al2S5", "space_group": "P-3m1", "property": "point defect", "of": {"defect": "interstitial Al"}, "method": {"name": "HSE06 supercell at one k-point, with the atoms held where r²SCAN+rVV10 left them after a search in PBEsol, and corrected for its size", "program": "VASP 6.6.1, with our DFT code for the band gap and the permittivities, and pydefect 0.10.1 for the correction"}, "notes": ["Charges from +3 to +1 were calculated, in a supercell of 63 atoms whose images lie 9.7 Å apart. There, at one mean-value k-point, away from Γ, VASP relaxed eight defect structures with PBEsol, and then, with r²SCAN+rVV10, the best at each charge that the defect held. A relaxation stops, often at its first step in the second functional, once it is predicted to gain under 4 meV more in the first or 8 meV in the second, and that gain is counted. One that runs out of steps may have up to 50 meV left. The size correction (after Kumagai and Oba) uses a static permittivity of 6.6 to 9.6 by axis.", "Only its likeliest places were calculated, so a lower one may have been missed. Only the nearest neighbours are listed, so longer bonds may be left out.", "The remaining notes are on the crystal's structure and ground state.", "The gap in r²SCAN+rVV10 is typically 20 to 30% too narrow, by our tests."], "caution": "Some of these results are doubtful; see the notes after them.", "structure": {"cell": {"a": 3.683, "c": 15.205}, "sites": [["Mg", "2d", "1/3", "2/3", 0.0992], ["Al", "2d", "1/3", "2/3", 0.6692], ["S", "1a", 0, 0, 0], ["S", "2d", "1/3", "2/3", 0.3934], ["S", "2d", "1/3", "2/3", 0.811]], "relaxed_in": "r²SCAN+rVV10", "starting_structure": "a calculated one, made by putting other elements into a structure from the Materials Project or the Crystallography Open Database and relaxing it with the learned potential PET-OMat"}, "values": {"host_band_gap_eV": 2.94, "stable_charges": null, "transition_levels": [{"charges": "+3/+1", "above_valence_band_eV": 1.47, "below_conduction_band_eV": 1.47}, {"charges": "+1/0", "above_valence_band_eV": null, "below_conduction_band_eV": null}]}, "ground_state": {"method": "r²SCAN+rVV10", "program": "our DFT code", "energy_above_hull_meV_per_atom": 29, "magnetic_order": "none"}, "notes_on_the_results": {"notes": ["VASP then ran HSE06 on three of the defect's structures and on the perfect cell, with the atoms held. Those are the states that were stable in r²SCAN or might become so, and the hybrid hasn't tested any other charge. The valence-band top is the perfect cell's highest level, moved by r²SCAN's step from its k-point to the true top, and the gap of 2.9 eV is HSE06's by our DFT code.", "The study in r²SCAN has these doubts. No charge more negative than +1 was calculated. The defect may rearrange again to take more carriers, so which of those are stable isn't known. The hybrid ran only on its structures, so a level beside a charge of 0 isn't settled here either.", "As the Fermi level rises through the gap, the defect's charge seems to go from +3 to +1, then 0. (+3/+1) lies 1.47 eV above the valence-band top and 1.47 eV below the conduction-band bottom. It takes more than one electron at once (negative U), and there the charge +2 lies 0.16 eV higher. (+1/0) isn't settled: at a charge of 0, its electron might trap itself in so polar a crystal, and no distortion that would trap it was calculated. It isn't known whether the defect can turn negative.", "Counting from the valence-band top, the study from r²SCAN+rVV10's energies, in the same gap, has (+3/+1) at 1.45 eV; (+1/0) not settled. Not all of that study's levels are settled.", "At a charge of +3, it has 4 S at 2.18 to 2.24 Å. At a charge of +1, it has 3 S at 2.21 Å and 3 Al at 2.65 Å.", "HSE06 often makes so wide a gap too narrow, by a few tenths of an eV or, in the widest, by over 2 eV, so levels may lie further from one edge or both than is given, and one just inside the true gap may be missed."], "on_the_method": {"known_error": "This sort of defect wasn't checked systematically, but donors' levels deeper than 0.1 eV were 0.3 eV from measured ones on average, and anion vacancies' 0.5 eV."}}, "run_times": {"this_property": ["Our DFT code, r²SCAN single point, 2 runs (9 atoms): 6 s (300 k-points) and 8 s (72 k-points) on 4 vCPUs (AMD EPYC).", "Our DFT code, r²SCAN single point with band energies, 2 runs (9 atoms, 72 k-points): 7 s (bands at 26 k-points) and 11 s (bands at 74 k-points) on 4 vCPUs (AMD EPYC).", "Our DFT code, HSE06 single point with band energies (9 atoms, 72 k-points, bands at 1 k-point): 22 s on 16 vCPUs (AMD EPYC).", "Our DFT code, r²SCAN single point with band energies (9 atoms, 144 k-points, bands at 4 k-points): 6 s on 4 vCPUs (Intel Xeon 6975P-C).", "Our DFT code, r²SCAN DFPT Γ-point phonons, permittivity and Born charges with their ground state (9 atoms, 144 k-points, further k-points of its own for the field's response): 74 s on 4 vCPUs (Intel Xeon 6975P-C).", "pydefect, finite-size charge corrections, 14 runs: 2 to 3 s each on 4 vCPUs, summing to 29 s.", "Its runs, timed or not, include those on the perfect crystal, and the semilocal search for the defect's structures."]}}